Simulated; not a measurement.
{"formula": "CsTcHCl6", "space_group": "Cm", "property": "refractive index and optical absorption", "method": {"name": "r²SCAN+rVV10 by independent particles, moved to HSE06's gap, without excitons, local fields, phonons or spin–orbit coupling", "program": "dft", "known_error": "We have no test on magnets, and in our tests on 54 other crystals with direct gaps over 1.2 eV, it missed the refractive index measured below the gap by 3% on average."}, "notes": ["In a magnet one shift for all transitions is crude, and those within an ion's own shell, which colour many such crystals, are missing.", "The onsets share the error of HSE06's gap. In our one test on a magnet of a 4d or 5d metal HSE06's gap was about 2 eV wider than the measured one, and in 44 magnetic insulators of 3d metals it missed by 0.7 eV on average.", "The remaining notes are on the crystal's structure and ground state.", "Without a U, the gap in r²SCAN+rVV10 of a compound with moments on an open d shell can be several times too narrow.", "r²SCAN+rVV10 can choose the wrong magnetic order, or give one to a crystal that really has none."], "values": {"refractive_index_at_long_wavelengths": 1.85, "electronic_permittivity": 3.43, "refractive_index_at_589_nm": 1.92, "refractive_index_at_589_nm_by_polarisation": {"at 38° from c": 1.83, "along b": 1.93, "at 48° from a": 2.0}, "birefringence_at_long_wavelengths": 0.143, "birefringence_at_589_nm": 0.168, "abbe_number": 15, "onset_of_direct_absorption_at_1_per_μm_eV": 3.29, "onset_above_band_gap_eV": 0.28, "onset_of_direct_absorption_at_10_per_μm_eV": 3.36, "direct_absorption_at_589_nm_per_μm": 0, "efficiency_of_an_ideal_solar_cell_0.5_μm_thick_by_direct_absorption_percent": 2.2}, "structure": {"cell": {"a": 11.498, "b": 7.235, "c": 6.109, "beta": 100.69}, "sites": [["Cs", "2a", 0, 0, 0], ["Tc", "2a", 0.4038, 0, 0.3344], ["H", "2a", 0.3895, 0, 0.8192], ["Cl", "2a", 0.2918, 0, 0.6398], ["Cl", "2a", 0.5104, 0, 0.0382], ["Cl", "4b", 0.0283, 0.2706, 0.5173], ["Cl", "4b", 0.2749, 0.2281, 0.1577]], "relaxed_in": "r²SCAN+rVV10", "starting_structure": "a calculated one from the Alexandria database"}, "ground_state": {"method": "r²SCAN+rVV10", "program": "dft", "energy_above_hull_meV_per_atom": 49, "magnetic_order": "antiferromagnetic"}, "notes_on_the_results": {"notes": ["Every transition is moved up by 1.19 eV, which makes the least direct gap 3.06 eV, as in HSE06. The band gap in HSE06 is 3.00 eV, and without phonons nothing is absorbed between the two.", "The transition across r²SCAN+rVV10's least direct gap is forbidden or nearly so: its Kane energy 2|p|²/m is under 0.01 eV. No transition at that point up to 3.0 eV higher has a mean Kane energy of 1 eV.", "The polarisations' onsets lie close together: their spread, from where one reaches 1 per μm to where all do, is 0.05 eV.", "Up to 10 eV, the mean ε₂, smoothed by 0.1 eV, has 5 peaks, of which the lowest in energy and the most prominent are 0.78 at 3.4 eV, 4.2 at 4.4 eV, 2.6 at 5.8 eV and 2.7 at 7.4 eV.", "Sunlight (AM1.5G) offers 1.8 mA/cm² above the band gap of 3.00 eV, of which a film 500 nm thick on a mirror, with no reflection at its front, absorbs 0.9 by direct transitions. With only the radiative loss of a perfect absorber with that gap, a film's efficiency would be 2.2%.", "The remaining notes are on the crystal's structure and ground state.", "The crystal's relaxation began in space group P1 with 9 atoms in the primitive cell, and ended within 0.03 Å of the higher symmetry of space group Cm."]}, "run_times": {"this_property": ["HSE06 single point with band energies (18 atoms, 18 k-points, bands at 7 k-points, spin-polarised): 77 s on 16 vCPUs (Intel Xeon).", "r²SCAN+rVV10 single point with independent-particle optics (18 atoms, 75 k-points, 166 bands, k·p interpolation between the k-points, spin-polarised): 4.3 min on 16 vCPUs (Intel Xeon).", "r²SCAN+rVV10 single point with independent-particle optics (18 atoms, 75 k-points, 1 k-point for the optics, 43 empty bands, spin-polarised): 2.7 min on 16 vCPUs (Intel Xeon).", "Together these used 2.2 vCPU-hours."]}}